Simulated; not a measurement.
{"formula": "Ni2Mo3O8", "space_group": "P6_3mc", "property": "surface energy and band edges", "of": {"face": "(1 0 -1 0)", "terminations": ["2 O, with Ni2O2 at 0.77 Å beneath it as cut", "2 O, with Ni2O2 at 0.77 Å beneath it as cut"]}, "method": {"name": "r²SCAN+U (U = 2.4 eV on Ni and 2.7 eV on Mo) on a slab", "program": "dft"}, "notes": ["Those differ slightly, which adds to the error of any difference between the runs, and can by itself fail a check.", "The cut parts a slightly buckled plane of atoms, and a face that ends in the whole plane can have very different values.", "The cut breaks 10.5 Mo–O (2.08 to 2.13 Å) and 10.5 Ni–O (1.96 to 2.03 Å) bonds per nm², for the two new faces together.", "The slab's two sides end in the same planes, but their atoms may lie differently, so its energy and stress are their means, and any pair of numbers has one for each.", "In the slab, the orbitals that have a U started from the crystal's own filling. The free atoms were slightly shaken. The outer ions' other fillings weren't searched, and one may lie lower.", "The slab is bare and stoichiometric. A learned potential (PET-OMat) chose its cut and starting positions, from which r²SCAN+U relaxed it.", "The remaining notes are on the crystal's structure and ground state.", "A U works against bonds between atoms of Mo or W, and favours moments in their place. There are such bonds in this crystal, whose energy above the hull may therefore be much too high, unless the competing phases have them too.", "In our tests on oxides of divalent Mn or Ni, the gap in r²SCAN with a U was mostly too narrow, by up to 1.8 eV.", "r²SCAN+U can choose the wrong magnetic order, or give one to a crystal that really has none."], "caution": "Some of these results are doubtful; see the notes after them.", "values": {"mean_surface_energy_J_per_m2": null, "ionisation_energy_eV": null, "electron_affinity_eV": null}, "structure": {"cell": {"a": 5.745, "c": 9.937}, "sites": [["Ni", "2b", "1/3", "2/3", 0], ["Ni", "2b", "1/3", "2/3", 0.438], ["Mo", "6c", 0.1455, 0.8545, 0.7007], ["O", "2a", 0, 0, 0.0584], ["O", "2b", "1/3", "2/3", 0.8027], ["O", "6c", 0.1691, 0.8309, 0.3165], ["O", "6c", 0.4886, 0.5114, 0.5843]], "relaxed_in": "r²SCAN+U (U = 2.4 eV on Ni and 2.7 eV on Mo)", "starting_structure": "a calculated one from the Materials Cloud three-dimensional crystals database, as copied in the data set Massive Atomic Diversity", "slab": {"atoms": 78, "thickness_A": 14.9, "surface_cell": {"a": 5.75, "b": 9.94, "gamma": 90.0}}}, "ground_state": {"method": "r²SCAN+U", "program": "dft", "energy_above_hull_meV_per_atom": 127, "magnetic_order": "ferromagnetic", "kind_of_order_is_decided_in_this_method": false}, "notes_on_the_results": {"notes": ["The slab, or the cell that it's set against, may not have kept the crystal's state of spins and orbitals. So its figures are unreliable, and none is given as a value.", "The remaining notes are on the crystal's structure and ground state.", "The magnetic order is undecided, since the lowest states are too close to rank with confidence."], "on_the_method": {"known_error": "None applies, since it gives no value."}}, "run_times": {"this_property": ["The learned potential PET-OMat, first guess at the structure, which DFT may not use (26 atoms): 16 s on 4 vCPUs (AMD EPYC).", "The learned potential PET-OMat, screening and relaxations of candidate slabs, 9 runs: from 9 s (at most 96 atoms) to 9.6 min (at most 200 atoms, 10 faces) on 16 vCPUs, summing to 25 min.", "r²SCAN+U single point, with its SCF unconverged (78 atoms, 16 k-points, spin-polarised, cell with vacuum): 31 min on 16 vCPUs (AMD EPYC).", "r²SCAN+U single point, with its SCF unconverged, 2 runs (spin-polarised, cell with vacuum): 91 min (156 atoms, 8 k-points) and 7.0 h (78 atoms, 16 k-points) on 32 vCPUs.", "r²SCAN+U single point, 2 runs (spin-polarised, cell with vacuum): 65 min (78 atoms, 16 k-points) and 13 h (156 atoms, 8 k-points) on 32 vCPUs (Intel Xeon).", "r²SCAN+U single point, 3 runs (26 atoms, spin-polarised): from 31 s (48 k-points) to 1.7 min (56 k-points) on 4 vCPUs (AMD EPYC), summing to 3.4 min.", "r²SCAN+U single point, 2 runs (spin-polarised, cell with vacuum): 2.2 min (78 atoms, 12 k-points) and 16 min (156 atoms, 8 k-points) on 16 vCPUs (AMD EPYC).", "r²SCAN+U single point, 4 runs (spin-polarised): from 26 s (26 atoms, 72 k-points) to 22 min (78 atoms, 100 k-points, cell with vacuum) on 16 vCPUs (AMD EPYC), summing to 29 min.", "r²SCAN+U single point (182 atoms, 8 k-points, spin-polarised, cell with vacuum): 20 min on 32 vCPUs (AMD EPYC).", "r²SCAN+U single point (26 atoms, 81 k-points, spin-polarised): 37 s on 4 vCPUs (AMD EPYC).", "r²SCAN+U relaxation in a fixed cell, with its SCF unconverged (78 atoms, 6 k-points, spin-polarised, cell with vacuum): 20 min on 16 vCPUs (AMD EPYC).", "r²SCAN+U relaxation in a fixed cell (78 atoms, 6 k-points, spin-polarised, cell with vacuum, 18 steps): 4.1 h on 32 vCPUs (AMD EPYC).", "r²SCAN+U relaxation in a fixed cell (26 atoms, 60 k-points, spin-polarised, 6 steps): 2.4 min on 16 vCPUs (AMD EPYC).", "r²SCAN+U single point, out of memory (182 atoms, 30 k-points, spin-polarised, cell with vacuum): 1.8 min on 32 vCPUs (Intel Xeon).", "r²SCAN+U relaxation in a fixed cell, 2 runs (spin-polarised): 76 s (26 atoms, 81 k-points, 5 steps) and 34 min (104 atoms, 4 k-points, cell with vacuum, 41 steps) on 16 vCPUs (AMD EPYC).", "r²SCAN+U single point with band energies (26 atoms, 48 k-points, bands at 1 k-point, spin-polarised): 33 s on 4 vCPUs (AMD EPYC).", "HSE06 single point with band energies (26 atoms, 48 k-points, bands at 1 k-point, spin-polarised): 2.5 min on 16 vCPUs (AMD EPYC).", "Together these used 923 vCPU-hours.", "These runs were for 6 cuts of its faces together."]}}